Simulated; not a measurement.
{"formula": "AgGaSn", "space_group": "P4/nmm", "property": "relaxed structure and formation energy", "method": {"name": "r²SCAN", "program": "dft", "known_error": "On alloys and other crystals with few anions or none in our tests, it missed measured formation enthalpies by 0.05 eV per atom and volumes by 1.5% on average. Its competing phases and elements may have used any of our builds. Put on one zero, their energies agreed within 0.13 meV per atom in nine of ten, but about one magnetic run in fifty ended in another state."}, "notes": ["A learned potential took the relaxation's first steps, and DFT finished it. No distortion of lower symmetry was looked for, except any that an order of spins or orbitals brings, so the crystal may be unstable against one.", "The values with spin–orbit coupling rest on a further run, with no atom moved. All the others leave it out.", "The hull is built from a list of measured and predicted phases of these elements, in the same method. Most of those were relaxed by a learned potential and then loosely by DFT, which in a few left the potential's cell as it was.", "In our tests the cohesive energies of 22 transition metals missed by 0.4 eV per atom on average, and a compound carries its elements' errors in proportion.", "The states at the Fermi level are averaged over about 0.1 eV.", "The formation energy is relative to fcc Ag, α-Ga and grey Sn.", "Our list of phases has no other structure of this formula, so none was compared.", "r²SCAN puts grey tin, the reference for Sn, about 0.1 eV per atom too far below white tin, the metal (against the real difference in Mehl et al., arXiv:2010.07168). So a metal's formation energy can be about 0.1 eV too high for each Sn atom, as our fit to measured intermetallics also finds, with a wide scatter. That changes its energy above the hull only where elemental Sn is a competing phase."], "values": {"formation_energy_eV_per_atom": 0.129, "energy_above_hull_meV_per_atom": 135, "cohesive_energy_eV_per_atom": 2.86, "band_gap_eV": 0.0, "states_at_fermi_level_per_eV_per_atom": 0.36, "unenhanced_sommerfeld_coefficient_mJ_per_K2_per_mol_of_atoms": 0.85, "density_g_per_cm3": 7.89, "volume_Å3_per_atom": 20.8, "magnetic_order": "none", "formation_energy_with_spin_orbit_eV_per_atom": 0.131, "band_gap_with_spin_orbit_eV": 0.0, "states_at_fermi_level_with_spin_orbit_per_eV_per_atom": 0.36, "dimensions_of_bonding": 3, "is_polar": false, "nearest_neighbours_Å": {"Ag–Ga": 2.75, "Ag–Sn": 2.87}, "neighbours": {"Ag": "4 Ga at 2.75 Å and 5 Sn (1 at 2.87 and 4 at 3.04 Å)", "Ga": "4 Ag at 2.75 Å and 4 Ga at 2.86 Å", "Sn": "5 Ag (1 at 2.87 and 4 at 3.04 Å) and 4 Sn at 3.39 Å"}, "shortest_distances_of_other_pairs_Å": {"Ga–Sn": 3.54}, "lowest_mixture_of_other_formulas": [{"formula": "Ag3Ga", "space_group": "R3", "share_of_atoms": 0.444, "formation_energy_eV_per_atom": -0.014, "structure_is_by_analogy": true}, {"formula": "Sn", "share_of_atoms": 0.333}, {"formula": "Ga", "share_of_atoms": 0.222}], "energy_above_that_mixture_meV_per_atom": 135}, "structure": {"origin_choice": 2, "cell": {"a": 4.041, "c": 7.642}, "sites": [["Ag", "2c", 0.25, 0.25, 0.2444], ["Ga", "2a", 0.75, 0.25, 0], ["Sn", "2c", 0.25, 0.25, 0.6199]], "relaxed_in": "r²SCAN", "before_relaxation": {"source": "a calculated one from the Alexandria database", "space_group": "P4/nmm", "origin_choice": 2, "cell": {"a": 4.089, "c": 7.684}, "sites": [["Ag", "2c", 0.25, 0.25, 0.249], ["Ga", "2a", 0.75, 0.25, 0], ["Sn", "2c", 0.25, 0.25, 0.6238]]}}, "notes_on_the_results": {"notes": ["No lower state came from starting with parallel spins."]}, "run_times": {"relaxation_and_ground_state": ["The learned potential PET-MAD, first guess at the structure, which DFT may not use (6 atoms): 12 s on 4 vCPUs (AMD EPYC).", "r²SCAN single point, 5 runs (6 atoms): from 4 s (64 k-points, spin-polarised) to 13 s (720 k-points) on 4 vCPUs (Intel Xeon), summing to 46 s.", "r²SCAN relaxation (6 atoms, 294 k-points, 5 steps): 16 s on 4 vCPUs (Intel Xeon).", "r²SCAN relaxation (6 atoms, 720 k-points, 5 steps): 14 s on 16 vCPUs (Intel Xeon).", "r²SCAN single point with band energies (6 atoms, 384 k-points, bands at 160 k-points): 15 s on 4 vCPUs (Intel Xeon).", "r²SCAN single point with density of states (6 atoms, 144 k-points, 1,152-point k-mesh for the density of states): 18 s on 4 vCPUs (Intel Xeon).", "r²SCAN+SOC single point with density of states (6 atoms, 144 k-points, 1,152-point k-mesh for the density of states): 9 s on 16 vCPUs (AMD EPYC).", "Together these used 13 vCPU-minutes."]}}